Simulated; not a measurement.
{"formula": "Sr8AgBi5", "space_group": "I-4", "property": "Bader charges", "method": {"name": "r²SCAN+rVV10, with Bader's analysis of the density", "program": "our DFT code", "known_error": "In our tests on over 100 crystals, our DFT code's and VASP's mean charges of an element differed by 0.01 e in the median, and by about 0.3 e at most, in perchlorates, where our DFT code's match a calculation with all the electrons."}, "notes": ["A Bader charge is not an oxidation state: in a salt it's usually smaller, and in an alloy it also counts how the atoms share the space.", "Our own script averages the atoms' charges, and gives any maximum of the density on a bond between two like atoms of a non-metal or metalloid to those atoms.", "The values leave out spin–orbit coupling.", "The remaining notes are on the crystal's structure and ground state.", "With spin–orbit coupling a gap in r²SCAN+rVV10 is usually too narrow, so it needn't be nearer the real one than the gap without."], "caution": "The crystal's structure or ground state is in some doubt; see the notes after the results.", "structure": {"cell": {"a": 10.087, "c": 10.084}, "sites": [["Sr", "8g", 0.0722, 0.3292, 0.9505], ["Sr", "8g", 0.0755, 0.183, 0.3145], ["Ag", "2a", 0, 0, 0], ["Bi", "2c", 0, 0.5, 0.25], ["Bi", "8g", 0.1315, 0.2507, 0.6324]], "relaxed_in": "r²SCAN+rVV10", "starting_structure": "a calculated one from the Alexandria database"}, "values": {"mean_charges_e": {"Sr": 1.36, "Ag": -1.02, "Bi": -1.97}, "mean_basin_volumes_Å3": {"Sr": 22.4, "Ag": 46.4, "Bi": 57.5}}, "ground_state": {"method": "r²SCAN+rVV10", "program": "our DFT code", "energy_above_hull_meV_per_atom": 19, "magnetic_order": "none"}, "notes_on_the_results": {"notes": ["The remaining notes are on the crystal's structure and ground state.", "At its size, the gap in r²SCAN+rVV10 is typically 20 to 40% too narrow, by our tests, and can be under half the real one."]}, "run_times": {"this_property": ["Our DFT code, r²SCAN+rVV10 single point with Bader charges (14 atoms, 72 k-points): 23 s on 4 vCPUs (AMD EPYC)."]}}